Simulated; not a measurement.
{"formula": "HoCoC2", "space_group": "Amm2", "property": "phonon spectrum", "method": {"name": "harmonic phonons by finite displacements in r²SCAN", "program": "Our DFT code for the forces and phonopy 4.13 for the interpolation, with our own scripts for the force constants and sums", "known_error": "In our tests on crystals that r²SCAN makes metals without moments, the entropy at 298 K was typically 2% from the measured one and at worst 13% too low (13 crystals), the highest optical frequency at Γ, without any longitudinal shift, typically 4% and at worst 14% (14), and the zone's boundary wasn't tested."}, "notes": ["The force constants are from frozen waves at 12 distinct wavevectors, on a superlattice that is at least 11 Å across.", "The electrons are smeared by 0.15 eV, which weakens any anomaly that comes from the Fermi surface.", "The sums over the modes are given whether or not the crystal survives to each temperature, and leave out anharmonicity, thermal expansion and the electrons' part.", "The sums also lack the part of the 4f electrons that are held in the core.", "The k-points can move a metal's low modes far: in our tests a denser mesh raised one by half in one metal, and made a large imaginary one real in another.", "An instability that the Fermi surface causes between the calculated wavevectors could be missed, as could a weak one to a uniform strain.", "The Debye temperature is that of a Debye spectrum with the same mean frequency, and can lie far from the usual one, which rests on the sound waves.", "The dispersion's lines are in the reciprocal axes of the conventional cell, and run from Γ up to the wave that doubles the primitive cell. A point with * is interpolated, which is least sure for the lowest branches, and can make a real mode imaginary.", "Wavevectors q are in the reciprocal axes of the conventional cell.", "Our tests of these vibrations against measurement had no crystal with a partly filled 4f shell in the core.", "The remaining notes are on the crystal's structure and ground state.", "Ho is calculated as trivalent, with its 4f electrons held in the core, so their moment and levels are left out. Its PAW file is pslibrary's, regenerated with an added f projector that was set by agreement with VASP."], "values": {"has_imaginary_modes": false, "highest_frequency_cm-1": 1330, "optical_frequencies_at_gamma_cm-1": [170, 171, 180, 436, 498, 527, 559, 640, 1327], "frequencies_at_zone_boundary_cm-1": {"q = (1/2, 1/2, 1/2)": [90, 112, 138, 183, 192, 311, 376, 496, 515, 565, 642, 1296], "q = (0, 1/2, 1/2)": [97, 102, 138, 164, 185, 303, 312, 500, 516, 559, 624, 1299], "q = (0, 0, 1)": [100, 120, 135, 183, 211, 299, 327, 441, 489, 584, 600, 1330], "q = (1/2, 0, 0)": [104, 112, 146, 159, 161, 190, 444, 522, 524, 565, 636, 1318], "q = (1/2, 0, 1)": [108, 128, 141, 170, 196, 304, 356, 421, 482, 581, 612, 1329]}, "dispersion_cm-1": {"(ζ, 0, 0)": {"ζ = 0": [0, 0, 0, 170, 171, 180, 436, 498, 527, 559, 640, 1327], "ζ = 1/8*": [35, 35, 59, 169, 175, 180, 436, 502, 528, 561, 642, 1326], "ζ = 1/4*": [68, 70, 105, 167, 177, 184, 439, 511, 529, 563, 642, 1322], "ζ = 3/8*": [94, 97, 136, 163, 167, 189, 442, 519, 526, 565, 639, 1319], "ζ = 1/2": [104, 112, 146, 159, 161, 190, 444, 522, 524, 565, 636, 1318]}, "(0, ζ, 0)": {"ζ = 0": [0, 0, 0, 170, 171, 180, 436, 498, 527, 559, 640, 1327], "ζ = 1/4*": [58, 66, 101, 164, 185, 224, 405, 491, 512, 565, 636, 1315], "ζ = 1/2": [94, 104, 125, 159, 232, 288, 348, 469, 487, 575, 624, 1301], "ζ = 3/4*": [99, 119, 130, 173, 248, 297, 324, 449, 482, 581, 606, 1315], "ζ = 1": [100, 120, 135, 183, 211, 299, 327, 441, 489, 584, 600, 1330]}, "(0, 0, ζ)": {"ζ = 0": [0, 0, 0, 170, 171, 180, 436, 498, 527, 559, 640, 1327], "ζ = 1/4*": [45, 54, 80, 170, 189, 191, 420, 496, 535, 548, 635, 1326], "ζ = 1/2": [79, 90, 118, 172, 208, 239, 382, 483, 524, 555, 621, 1326], "ζ = 3/4*": [97, 111, 131, 178, 213, 283, 343, 457, 500, 576, 605, 1328], "ζ = 1": [100, 120, 135, 183, 211, 299, 327, 441, 489, 584, 600, 1330]}}, "density_of_states": {"bin_width_cm-1": 100, "percent_of_modes": [7, 31, 11, 8, 11, 16, 8, 0, 0, 0, 0, 0, 1, 7]}, "mean_frequency_cm-1": 404, "mean_frequency_by_element_cm-1": {"Ho": 118, "Co": 243, "C": 628}, "debye_temperature_of_the_mean_frequency_K": 776, "widest_gap_cm-1": 653, "branch_groups": [{"branches": 3, "range_cm-1": [0, 146], "kinetic_energy_percent": {"Ho": 92}}, {"branches": 7, "range_cm-1": [159, 585], "kinetic_energy_percent": {"C": 57, "Co": 40}}, {"branches": 1, "range_cm-1": [600, 643], "kinetic_energy_percent": {"C": 97}}, {"branches": 1, "range_cm-1": [1296, 1330], "kinetic_energy_percent": {"C": 100}}], "zero_point_energy_meV_per_atom": 75.2, "vibrational_free_energy_meV_per_atom": {"50 K": 75, "100 K": 73, "200 K": 63, "298 K": 46, "600 K": -42, "1000 K": -212}, "vibrational_entropy_J_per_K_mol_atoms": {"50 K": 1.4, "100 K": 5.6, "200 K": 13.7, "298 K": 20.3, "600 K": 34.7, "1000 K": 46.6}, "isochoric_heat_capacity_J_per_K_mol_atoms": {"50 K": 3.6, "100 K": 8.6, "200 K": 14.9, "298 K": 18.3, "600 K": 22.4, "1000 K": 23.9}, "isochoric_specific_heat_at_298_K_J_per_g_K": 0.296, "mean_on_site_force_constant_N_per_m": {"Ho": 149, "Co": 250, "C": 353}, "rms_displacement_along_one_axis_at_298_K_Å": {"Ho": 0.064, "Co": 0.062, "C": 0.068}, "rms_displacement_along_one_axis_at_0_K_Å": {"Ho": 0.031, "Co": 0.037, "C": 0.053}, "rms_displacement_by_axis_at_298_K_Å": {"Ho": {"a": 0.063, "b": 0.064, "c": 0.064}, "Co": {"a": 0.074, "b": 0.053, "c": 0.056}, "C": {"a": 0.078, "b": 0.058, "c": 0.065}}}, "structure": {"cell": {"a": 3.529, "b": 4.461, "c": 5.944}, "sites": [["Ho", "2a", 0, 0, 0], ["Co", "2b", 0.5, 0, 0.3845], ["C", "4e", 0.5, 0.1542, 0.693]], "relaxed_in": "r²SCAN", "starting_structure": "a calculated one from the Materials Project"}, "ground_state": {"method": "r²SCAN", "program": "our DFT code", "energy_above_hull_meV_per_atom": 0, "magnetic_order_without_4f_moments": "none"}, "notes_on_the_results": {"notes": ["The zone's boundary is listed only where a wave doubles the cell. The softest mode there has 78% of its kinetic energy on Ho and 21% on Co. Ho moves furthest."]}, "run_times": {"this_property": ["Our DFT code, r²SCAN single point (4 atoms, 3,360 k-points): 22 s on 4 vCPUs (Intel Xeon).", "Our DFT code, r²SCAN single point, 75 runs: from 9 s (4 atoms, 3,360 k-points) to 4.2 min (16 atoms, 840 k-points) on 16 vCPUs, summing to 1.8 h.", "phonopy, phonon spectrum and thermal properties from given force constants (4 atoms): 3 s on 4 vCPUs (Intel Xeon).", "phonopy, phonon density of states from given force constants (4 atoms): 2 s on 4 vCPUs (Intel Xeon).", "phonopy, phonon dispersion from given force constants (4 atoms): 3 s on 4 vCPUs (Intel Xeon).", "Together these used 28 vCPU-hours."]}}